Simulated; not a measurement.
{"formula": "AgHgGe2O6", "space_group": "C2/c", "property": "relaxed structure and formation energy", "method": {"name": "r²SCAN", "program": "dft", "known_error": "On oxides and halides in our tests, it missed measured formation enthalpies by 0.07 eV per atom and volumes by 1% on average. Its competing phases and elements may have used any of our builds. Put on one zero, their energies agreed within 0.13 meV per atom in nine of ten, but about one magnetic run in fifty ended in another state."}, "notes": ["A learned potential took the relaxation's first steps, and DFT finished it. No distortion of lower symmetry was looked for, except any that an order of spins or orbitals brings, so the crystal may be unstable against one.", "The values with spin–orbit coupling rest on a further run, with no atom moved and the spins started along c. All the others leave it out.", "The hull is built from a list of measured and predicted phases of these elements, in the same method. Most of those were relaxed by a learned potential and then loosely by DFT, which in a few left the potential's cell as it was.", "In our tests the cohesive energies of 22 transition metals missed by 0.4 eV per atom on average, and a compound carries its elements' errors in proportion.", "A label such as O1 counts that element's sites, in the structure's order.", "Our list of phases has no other structure of this formula, so none was compared.", "r²SCAN can choose the wrong magnetic order, or give one to a crystal that really has none."], "caution": "Some of these results are doubtful; see the notes after them.", "values": {"formation_energy_eV_per_atom": -1.15, "energy_above_hull_meV_per_atom": 53, "cohesive_energy_eV_per_atom": 3.96, "band_gap_eV": 0.69, "gap_is_direct": false, "least_direct_gap_eV": 0.72, "density_g_per_cm3": 6.56, "volume_Å3_per_atom": 13.92, "magnetic_order": "antiferromagnetic", "kind_of_order_is_decided_in_this_method": true, "net_moment_μB_per_formula_unit": 0.0, "formation_energy_with_spin_orbit_eV_per_atom": -1.149, "band_gap_with_spin_orbit_eV": 0.68, "dimensions_of_bonding": 3, "is_polar": false, "nearest_neighbours_Å": {"Ge–O": 1.75, "Hg–O": 2.06, "Ag–O": 2.09}, "neighbours": {"Ag": "6 O (2 at 2.09, 2 at 2.42 and 2 at 2.44 Å, the nearest two 172° apart) [AgO₆ octahedron, uneven bonds, angles 83 to 98°]", "Hg": "4 O (2 at 2.06 and 2 at 2.58 Å, the nearest two 174° apart) [HgO₄, all to one side, with angles of 77, 85, 90 and 174°; 2 more O at 2.98 Å]", "Ge": "4 O (2 at 1.75, 1 at 1.77 and 1 at 1.78 Å) [GeO₄ tetrahedron, angles 107 to 114°]", "O1": "1 Ge at 1.75 Å, 2 Ag at 2.09 and 2.42 Å and 1 Hg at 2.58 Å", "O2": "1 Ge at 1.75 Å, 1 Hg at 2.06 Å (Ge–O–Hg 114°) and 1 Ag at 2.44 Å", "O3": "2 Ge at 1.77 and 1.78 Å (131° apart)"}, "shortest_distances_of_other_pairs_Å": {"Hg–Ge": 3.2, "Ge–Ge": 3.22, "Ag–Hg": 3.35, "Ag–Ge": 3.37, "Ag–Ag": 3.39}, "lowest_mixture_of_other_formulas": [{"formula": "GeO2", "space_group": "P4_2/mnm", "share_of_atoms": 0.6, "formation_energy_eV_per_atom": -1.818, "structure_is_from": "the Materials Project"}, {"formula": "AgO", "space_group": "P2_1/c", "share_of_atoms": 0.2, "formation_energy_eV_per_atom": -0.156, "structure_is_from": "the Materials Project"}, {"formula": "HgO", "space_group": "Pnma", "share_of_atoms": 0.2, "formation_energy_eV_per_atom": -0.403, "structure_is_from": "the Materials Project"}], "energy_above_that_mixture_meV_per_atom": 53}, "structure": {"cell": {"a": 10.521, "b": 10.2, "c": 5.535, "beta": 110.33}, "sites": [["Ag", "4e", 0, 0.096, 0.25], ["Hg", "4e", 0, 0.7196, 0.25], ["Ge", "8f", 0.202, 0.419, 0.2553], ["O", "8f", 0.1211, 0.0818, 0.6381], ["O", "8f", 0.127, 0.2693, 0.1296], ["O", "8f", 0.1422, 0.462, 0.5064]], "relaxed_in": "r²SCAN", "before_relaxation": {"source": "a calculated one from the Alexandria database", "space_group": "C2/c", "cell": {"a": 10.74, "b": 10.396, "c": 5.645, "beta": 110.92}, "sites": [["Ag", "4e", 0, 0.0997, 0.25], ["Hg", "4e", 0, 0.7206, 0.25], ["Ge", "8f", 0.2035, 0.4208, 0.2512], ["O", "8f", 0.1198, 0.0782, 0.6367], ["O", "8f", 0.1294, 0.2708, 0.1295], ["O", "8f", 0.1429, 0.4633, 0.4985]]}}, "notes_on_the_results": {"notes": ["Through its 6 O, Ag shares edges with 2 Ag and 3 Hg, and corners with 6 Ge. Through its 4 O, Hg shares edges with 3 Ag, and corners with 4 Ge. Through its 4 O, Ge shares corners with 3 Ag, 2 Hg and 2 Ge (Ge–O–Ge 131°).", "The formation energy is relative to fcc Ag, solid Hg, diamond Ge and O₂ molecules.", "The band gap is indirect, from the zone-boundary point k = (1, 0, −0.5) to the zone-boundary point k = (0, 0, 0.5). The least direct gap lies at the zone-boundary point k = (0, 0, 0.5). Here k is in the reciprocal axes of the conventional cell.", "Without a U, the gap in r²SCAN of a compound with moments on an open d shell can be several times too narrow."]}, "run_times": {"relaxation_and_ground_state": ["The learned potential PET-MAD, first guess at the structure, which DFT may not use (20 atoms): 14 s on 4 vCPUs (AMD EPYC).", "r²SCAN single point, 4 runs (20 atoms): from 11 s (45 k-points, light settings) to 23 s (36 k-points, spin-polarised) on 4 vCPUs (Intel Xeon), summing to 71 s.", "r²SCAN single point, 15 runs (spin-polarised): from 7 s (40 atoms, 24 k-points, light settings) to 32 s (20 atoms, 192 k-points) on 16 vCPUs, summing to 4.0 min.", "r²SCAN relaxation, 2 runs (20 atoms, 75 k-points, spin-polarised): 28 s (7 steps) and 50 s (6 steps) on 16 vCPUs (Intel Xeon).", "r²SCAN single point with band energies, 3 runs (20 atoms, spin-polarised): from 20 s (45 k-points, bands at 12 k-points) to 1.9 min (144 k-points, bands at 156 k-points) on 16 vCPUs (Intel Xeon), summing to 3.6 min.", "r²SCAN+SOC single point with band energies (20 atoms, 45 k-points, bands at 12 k-points): 48 s on 16 vCPUs (Intel Xeon).", "Together these used 2.7 vCPU-hours."]}}